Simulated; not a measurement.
{"formula": "Co4GeN", "space_group": "C2/c", "property": "magnetic ground state among collinear orders", "method": {"name": "r²SCAN", "program": "dft", "known_error": "On metals of V to Ni other than oxides and halides in our tests, it told rightly whether a magnet has a net moment or is an antiferromagnet in 82 of 96, made strong magnets' net moments 14% too large on average, and gave moments to 13 of 22 that have no magnetic order. Its competing phases and elements may have used any of our builds. Put on one zero, their energies agreed within 0.13 meV per atom in nine of ten, but about one magnetic run in fifty ended in another state."}, "notes": ["The moments are spins alone, and a site's is that within a sphere whose radius is about 0.4 of its atom's shortest bond.", "A label such as Co1 counts that element's sites, in the structure's order.", "Plain r²SCAN's moments in the antiferromagnetic metals that we tested were about right where the measured ones are large, but 1 to 2 μB too high where those are about 2 μB or less. Plain r²SCAN also gives moments, small or large, to many metals that have no magnetic order.", "r²SCAN puts the magnetic metals Cr, Fe and Co too low in energy beside many of their compounds, so this crystal's energy above the hull may be too high."], "caution": "Some of these results are doubtful; see the notes after them.", "values": {"magnetic_order": "antiferromagnetic", "kind_of_order_is_decided_in_this_method": true, "net_moment_μB_per_formula_unit": 0.0, "site_moments_μB": {"Co1": [1.23, -1.23], "Co2": [1.03, -1.03]}, "list_of_orders": [{"order": "spins opposed in none of the Co1–Co1 pairs at 2.45 Å, none of the Co1–Co2 pairs at 2.51 Å, none at 2.55 Å, all of the Co2–Co2 pairs at 2.68 Å, all of the Co1–Co1 pairs at 3.71 Å, all of the Co2–Co2 pairs at 3.72 Å and all at 3.74 Å", "energy_meV_per_magnetic_atom": -15.8}, {"order": "the ground state's order (spins opposed in none of the Co1–Co1 pairs at 2.45 Å, all of the Co1–Co2 pairs at 2.51 Å, none at 2.55 Å, none of the Co2–Co2 pairs at 2.68 Å, all of the Co1–Co1 pairs at 3.71 Å, all of the Co2–Co2 pairs at 3.72 Å and all at 3.74 Å)", "energy_meV_per_magnetic_atom": -11.1}, {"order": "spins opposed in all of the Co1–Co1 pairs at 2.45 Å, none of the Co1–Co2 pairs at 2.51 Å, none at 2.55 Å, all of the Co2–Co2 pairs at 2.68 Å, all of the Co1–Co1 pairs at 3.71 Å, all of the Co2–Co2 pairs at 3.72 Å and all at 3.74 Å", "energy_meV_per_magnetic_atom": -1.1}, {"order": "parallel spins (0.6 to 1.2 μB on Co)", "energy_meV_per_magnetic_atom": 0}]}, "structure": {"cell": {"a": 11.422, "b": 4.542, "c": 5.108, "beta": 107.6}, "sites": [["Co", "8f", 0.094, 0.0943, 0.9385], ["Co", "8f", 0.1891, 0.4364, 0.6618], ["Ge", "4e", 0, 0.3646, 0.25], ["N", "4c", 0.25, 0.25, 0]], "relaxed_in": "r²SCAN", "starting_structure": "a calculated one from the Alexandria database"}, "ground_state": {"method": "r²SCAN", "program": "dft", "energy_above_hull_meV_per_atom": 173}, "notes_on_the_results": {"notes": ["By their coarse meshes of k-points, the list's energies can be several meV off.", "Spins are parallel out to 2.51 Å, and opposed in all of the Co1–Co2 pairs at 2.55 Å and in all of the Co1–Co1 pairs at 2.56 Å. The pairs that N bridges at over 140° are Co–N–Co at 3.71 Å (180°) and 3.76 Å (180°), all opposed.", "This is the lowest state found from 52 collinear starts. The list's distances and energies, per Co, are from rougher runs with fewer k-points, on the structure relaxed from parallel spins. With the two compared states relaxed and with the full k-points, this state lies 21 meV per Co below parallel spins. The order that is lowest in the list ends 3.0 meV per Co above this one. The list leaves out further states, from +5.6 up."]}}